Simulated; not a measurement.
{"formula": "SrSiO3", "space_group": "C2/c", "property": "point defect", "of": {"defect": "interstitial O"}, "method": {"name": "r²SCAN supercell at one k-point, searched from several starting structures in PBEsol, corrected for its size, and set against HSE06's band edges", "program": "VASP 6.6.1, with our DFT code for the band edges and the permittivity, and pydefect 0.10.1 for the correction", "known_error": "This sort of defect wasn't checked systematically, but donors' levels deeper than 0.1 eV were 0.4 eV from measured ones on average, and anion vacancies' 0.6 eV; formation energies were 0.5 eV off for Schottky and Frenkel pairs, nearly all in halides, and a like calculation of neutral oxygen vacancies was 0.8 eV off."}, "notes": ["Charges from +2 to −2 were calculated, in a supercell of 90 atoms whose images lie 10.9 Å apart. There, at one mean-value k-point, away from Γ, VASP relaxed 16 defect structures with PBEsol, and then, with r²SCAN, the best at each charge that the defect held. A relaxation stops, often at its first step in the second functional, once it is predicted to gain under 4 meV more in the first or 8 meV in the second, and that gain is counted. One that runs out of steps may have up to 50 meV left. The size correction (after Kumagai and Oba) uses a static permittivity of 6.4 to 7.6 by axis.", "The remaining notes are on the crystal's structure and ground state.", "The gap in r²SCAN is typically 20 to 30% too narrow, by our tests."], "caution": "Some of these results are doubtful; see the notes after them.", "structure": {"cell": {"a": 12.346, "b": 7.152, "c": 10.892, "beta": 111.61}, "sites": [["Sr", "4c", 0.25, 0.25, 0], ["Sr", "8f", 0.0869, 0.2404, 0.4991], ["Si", "4e", 0, 0.8316, 0.25], ["Si", "8f", 0.1239, 0.4579, 0.2463], ["O", "4e", 0, 0.3686, 0.25], ["O", "8f", 0.0472, 0.0654, 0.8892], ["O", "8f", 0.1067, 0.3105, 0.7482], ["O", "8f", 0.127, 0.4079, 0.105], ["O", "8f", 0.2224, 0.4059, 0.3846]], "relaxed_in": "r²SCAN", "starting_structure": "a measured one from the Crystallography Open Database"}, "values": {"host_band_gap_eV": 6.42, "stable_charges": [1, 0, -1, -2], "transition_levels": [{"charges": "+1/0", "above_valence_band_eV": 0.96, "below_conduction_band_eV": 5.46}, {"charges": "0/-1", "above_valence_band_eV": 2.97, "below_conduction_band_eV": 3.45}, {"charges": "-1/-2", "above_valence_band_eV": 3.13, "below_conduction_band_eV": 3.29}], "formation_energy_with_fermi_level_at_valence_band_top_eV": {"+1": 1.55, "0": 2.51, "-1": 5.47, "-2": 8.61}, "formation_energy_with_fermi_level_in_mid_gap_eV": 2.19, "growth_for_these_energies": {"favours_the_defect": "most", "chemical_potentials_from_elements_at_0_K_eV": {"O": -1.1}, "in_equilibrium_with": ["O₂ gas at 1000 K and 1 bar"]}, "opposite_growth": {"chemical_potentials_from_elements_at_0_K_eV": {"O": -4.82}, "in_equilibrium_with": ["elemental Si", "solid Sr₂SiO₄ from the Materials Project"], "adds_to_formation_energy_eV": 3.72}, "unpaired_electrons": {"+1": 1, "0": 0, "-1": 1, "-2": 0}, "capture_of_a_carrier": {"charge_before": -1, "captures": "electron", "zero_phonon_line_eV": 3.29, "relaxation_energy_eV": 2.84, "mean_phonon_energy_meV": 58, "huang_rhys_factor": 48.9, "classical_barrier_to_nonradiative_capture_eV": 0.02, "emission_peak_if_radiative_eV": null, "emission_width_at_300_K_eV": null}}, "ground_state": {"method": "r²SCAN", "program": "our DFT code", "energy_above_hull_meV_per_atom": 0, "magnetic_order": "none"}, "notes_on_the_results": {"notes": ["Aligned by the mean electrostatic potential, HSE06's valence-band top lies 0.80 eV below r²SCAN's, and its conduction-band bottom 0.29 eV above r²SCAN's, whose gap is 5.32 eV with the supercell's settings. Unless it is said below, a deep level stays put while those edges move, so its depth changes by that edge's shift.", "At a charge of −2, it has 1 Si at 1.61 Å, and one Si atom has moved 1.0 Å towards it. At a charge of −1, with one unpaired electron and 94% of the atoms' spin on two O, it has 1 Si at 1.76 Å and 1 O at 2.09 Å. At a charge of 0, it has 1 O at 1.51 Å and 1 Si at 1.64 Å, and one O atom has moved 0.7 Å away from it. At a charge of +1, with one unpaired electron and 71% of the atoms' spin on two O, it has 1 O at 1.41 Å and 1 Si at 1.70 Å, and one O atom has moved 0.8 Å away from it.", "From its element at 0 K, whatever else that would form, it costs 1.10 eV less.", "At a charge of −1 the defect can capture an electron from the conduction-band bottom, which frees 3.29 eV. The atoms then move, by 7.6 amu^½ Å in mass-weighted distance, and give 2.84 eV to phonons, so the emission peaks at 0.44 eV. Of that relaxation, 0.56 eV is the correction for the cell's size, mostly for the ions' polarisation beyond it. The motion and its forces are only those within the cell. By the forces that set off that motion, the phonons' mean energy is 58 meV, and so the Huang–Rhys factor is 49. That makes the band 0.96 eV wide at half its height in the cold, and 1.06 eV at 300 K. The two states' parabolas cross 0.02 eV up, which is the classical barrier to capture without light. Any error in HSE06's gap passes into these energies. Stiff modes rule the phonons' mean energy, so the Huang–Rhys factor is a lower bound. By these energies so much of what the capture frees goes to phonons that it would hardly give light, so its peak and width are only for information. In our tests in GaN, this method's emission peaks were 0.15 to 0.9 eV too low.", "With the Fermi level at the valence-band top, the formation energy is 3.08 eV at a charge of +2. By these runs that charge is never stable, and in a larger cell the defect may not keep it.", "O₂ is taken as no richer than at 1000 K and 1 bar, and all else is at 0 K. With the Fermi level less than 2.12 eV below the conduction-band bottom its energy is below zero, so it would form until it had pushed the Fermi level back.", "By this method, the last hole at a charge of +1 is bound hardly more deeply, if at all, than one that traps itself in the perfect crystal, which gains 0.90 eV with its self-interaction avoided. So it may belong or pass to the host, and that charge may not be stable. The charge −1 is stable by only 0.08 eV, which is within this method's error, so it may not be stable at all. Each charge's spin was chosen in PBEsol, at a k-point that splits degenerate levels, so a higher one may be the true one. Only its likeliest places were calculated, so a lower one may have been missed. Only the nearest neighbours are listed, so longer bonds may be left out. HSE06 often makes so wide a gap too narrow, by a few tenths of an eV or, in the widest, by over 2 eV, so levels may lie further from one edge or both than is given, and one just inside the true gap may be missed. The edges' error also passes into the formation energies of charged states, and of those with a shallow or localised carrier."]}, "run_times": {"this_property": ["Our DFT code, r²SCAN single point (30 atoms, 24 k-points): 13 s on 4 vCPUs (AMD EPYC).", "Our DFT code, HSE06 single point with band energies (30 atoms, 15 k-points, bands at 1 k-point): 87 s on 16 vCPUs (AMD EPYC).", "Our DFT code, r²SCAN single point with band energies (30 atoms, 48 k-points, bands at 4 k-points): 8 s on 16 vCPUs (AMD EPYC).", "Our DFT code, r²SCAN DFPT Γ-point phonons, permittivity and Born charges with their ground state (30 atoms, 24 k-points, further k-points of its own for the field's response): 66 s on 16 vCPUs (AMD EPYC).", "pydefect, finite-size charge corrections, 17 runs: 2 to 3 s each on 4 vCPUs, summing to 36 s.", "Its runs, timed or not, include those on the perfect crystal, and any on an element, but not those behind its hull of competing phases."]}}